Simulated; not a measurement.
{"formula": "LaMnAsO", "space_group": "P4/nmm", "property": "surface energy and band edges", "of": {"face": "(1 0 2)", "termination": "MnO, with As at 0.52 Å beneath it as cut"}, "method": {"name": "r²SCAN on a slab, with HSE06 for the band edges that are marked so", "program": "dft", "known_error": "Magnets with a gap are untested, and on ten faces of other crystals ionisation energies were on average 0.8 eV too low in r²SCAN and 0.4 eV off in HSE06, and up to 1.7 and 1.1 too low."}, "notes": ["The slab was started in the crystal's magnetic order, and no other was tried at the face.", "The band edges are the crystal's own, and leave out the face's states in the gap.", "The moments are sizes, for each element's outermost atoms, however deep those lie. Each is within a sphere whose radius is about 0.4 of its atom's shortest bond, so a change in that bond at the face changes the value by that alone.", "The cut breaks 7.9 La–As (3.44 Å), 4.0 La–O (2.38 Å) and 4.0 Mn–As (2.55 Å) bonds per nm², besides 4.0 Mn–Mn (2.91 Å) contacts, for the two new faces together.", "The slab's atoms weren't shaken in DFT, so any distortion that orders the orbitals at the face may have been missed. In our tests with a U on six faces whose ions have a choice of orbitals, shaking lowered two surface energies, by 12 and 23%.", "The slab is bare and stoichiometric. A learned potential (PET-OMat) chose its cut and starting positions, from which r²SCAN relaxed it, with its middle held. A reconstruction may have been missed.", "The remaining notes are on the crystal's structure and ground state.", "r²SCAN can choose the wrong magnetic order, or give one to a crystal that really has none."], "caution": "The crystal's structure or ground state is in some doubt; see the notes after the results.", "values": {"surface_energy_J_per_m2": 0.81, "ionisation_energy_eV": 3.77, "electron_affinity_eV": 2.75, "ionisation_energy_hse06_eV": 4.15, "electron_affinity_hse06_eV": 2.41, "gap_at_face_eV": 0.8, "filled_surface_states_above_valence_top_eV": 0.22, "tensile_surface_stress_averaged_over_directions_N_per_m": 1.1, "outer_atoms_move_out_from_slab_middle_A": {"O": -0.1, "Mn": -0.18}, "moment_within_spheres_of_topmost_atoms_μB": {"Mn": 4.06}, "their_moment_within_spheres_in_the_crystal_μB": {"Mn": 3.91}}, "structure": {"origin_choice": 2, "cell": {"a": 4.118, "c": 9.075}, "sites": [["La", "2c", 0.25, 0.25, 0.3675], ["Mn", "2a", 0.75, 0.25, 0], ["As", "2c", 0.25, 0.25, 0.835], ["O", "2b", 0.75, 0.25, 0.5]], "relaxed_in": "r²SCAN", "starting_structure": "a calculated one from the Open Quantum Materials Database", "slab": {"atoms": 48, "thickness_A": 18.3, "surface_cell": {"a": 4.12, "b": 12.26, "gamma": 90.0}}}, "ground_state": {"method": "r²SCAN", "program": "dft", "energy_above_hull_meV_per_atom": 0, "magnetic_order": "antiferromagnetic"}, "notes_on_the_results": {"notes": ["The remaining notes are on the crystal's structure and ground state.", "Without a U, the gap in r²SCAN of a compound with moments on an open d shell can be several times too narrow."]}, "run_times": {"this_property": ["The learned potential PET-OMat, first guess at the structure, which DFT may not use (8 atoms): 10 s on 4 vCPUs (AMD EPYC).", "The learned potential PET-OMat, screening and relaxations of candidate slabs, 5 runs (at most 96 atoms): from 22 s (1 face) to 2.6 min (13 faces) on 16 vCPUs (AMD EPYC), summing to 4.8 min.", "r²SCAN single point, 10 runs (spin-polarised): from 28 s (32 atoms, 21 k-points, cell with vacuum) to 2.5 min (40 atoms, 28 k-points, cell with vacuum) on 16 vCPUs, summing to 12 min.", "r²SCAN single point, 7 runs (spin-polarised): from 13 s (8 atoms, 75 k-points) to 1.7 min (24 atoms, 8 k-points, cell with vacuum) on 4 vCPUs (Intel Xeon), summing to 5.2 min.", "r²SCAN relaxation in a fixed cell, 6 runs (spin-polarised, cell with vacuum): from 23 s (24 atoms, 8 k-points, 7 steps) to 2.3 min (40 atoms, 18 k-points, 7 steps) on 16 vCPUs, summing to 8.6 min.", "r²SCAN single point with band energies, 3 runs (bands at 21 k-points, spin-polarised, cell with vacuum): from 3.0 min (40 atoms, 28 k-points) to 4.8 min (48 atoms, 21 k-points) on 16 vCPUs (Intel Xeon), summing to 11 min.", "r²SCAN single point with band energies (8 atoms, 75 k-points, bands at 1 k-point, spin-polarised): 13 s on 4 vCPUs (Intel Xeon).", "HSE06 single point with band energies (8 atoms, 75 k-points, bands at 4 k-points, spin-polarised): 16 s on 16 vCPUs (AMD EPYC).", "HSE06 single point, 3 runs (8 k-points, spin-polarised, cell with vacuum): from 2.4 min to 3.2 min (both of those: 24 atoms) on 16 vCPUs, summing to 8.1 min.", "Together these used 12 vCPU-hours.", "These runs were for 4 cuts of its faces together."]}}